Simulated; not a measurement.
{"formula": "Ti3VN", "space_group": "Pm-3m", "property": "electric field gradients and quadrupole couplings", "method": {"name": "r²SCAN", "program": "dft", "known_error": "In our tests on 74 crystals, none a known magnet or with a U, 83 quadrupole couplings lay typically 10% from the measured ones, but small ones can be far off, and in four salts with nearly degenerate d orbitals Fe's Mössbauer splittings were mostly 1.6 to 3 times too large."}, "notes": ["The gradients are for atoms at rest. Vzz is the tensor's principal value of largest size. A coupling is the size of eQVzz/h, for the isotope's tabulated quadrupole moment Q (Stone, IAEA, INDC(NDS)-0833, 2021).", "The gradients are those of the magnetic state, whose order, uneven filling of the orbitals or slight distortion can give a site a gradient or an asymmetry that the structure's symmetry forbids. Where it makes a site's atoms differ, the largest is given. An NQR line leaves out the hyperfine field of that order, which would split it.", "The remaining notes are on the crystal's structure and ground state.", "r²SCAN can give a metal moments that are too large, or that the real one lacks, and can choose the wrong order."], "values": {"sites": {"Ti": {"Vzz_1e21_V_per_m2": -7.2, "asymmetry": 0.0, "Vzz_axis": "along ⟨100⟩ (towards a neighbouring N)", "isotope": "49Ti", "quadrupole_coupling_size_MHz": 43.0, "highest_NQR_line_MHz": 9.21}, "V": {"Vzz_1e21_V_per_m2": 0.0}, "N": {"Vzz_1e21_V_per_m2": 0.0}}}, "structure": {"cell": {"a": 4.113}, "sites": [["Ti", "3c", 0, 0.5, 0.5], ["V", "1a", 0, 0, 0], ["N", "1b", 0.5, 0.5, 0.5]], "relaxed_in": "r²SCAN", "starting_structure": "a calculated one from the Alexandria database"}, "ground_state": {"method": "r²SCAN", "program": "dft", "energy_above_hull_meV_per_atom": 82, "magnetic_order": "antiferromagnetic"}, "notes_on_the_results": {"notes": ["Among the atoms of Ti, Vzz lies along 3 different directions."]}, "run_times": {"this_property": ["r²SCAN single point with electric field gradients, 2 runs (10 atoms, spin-polarised): 20 s (11×11×11 k-mesh) and 34 s (14×14×14 k-mesh) on 16 vCPUs (Intel Xeon)."]}}